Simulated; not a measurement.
{"formula": "Rb2CaCdP2", "space_group": "Ibam", "property": "effective masses", "method": {"name": "r²SCAN+rVV10 without spin–orbit coupling or phonons, as the bare bands' conductivity masses, averaged over each edge's carriers at 300 K", "program": "The DFT code and BoltzTraP2 26.3.1", "known_error": "In our tests against HSE06 with spin–orbit coupling, r²SCAN's mean masses were 8% off for the electrons of 12 semiconductors and 13% off for the holes of nine, which were mostly too light."}, "notes": ["A carrier's mass is the harmonic mean over directions.", "The distance to the next band is the least at one k-point, among the states within 0.1 eV of the edge.", "Coordinates of k are in the reciprocal axes of the conventional cell.", "The remaining notes are on the crystal's structure and ground state.", "The gap in r²SCAN+rVV10 is typically 20 to 30% too narrow, by our tests."], "structure": {"cell": {"a": 6.699, "b": 15.554, "c": 6.793}, "sites": [["Rb", "8j", 0.2284, 0.3183, 0], ["Ca", "4a", 0, 0, 0.25], ["Cd", "4b", 0.5, 0, 0.25], ["P", "8j", 0.2371, 0.5928, 0]], "relaxed_in": "r²SCAN+rVV10", "starting_structure": "a calculated one from the Alexandria database"}, "values": {"electron_mass_mₑ": 0.24, "electron_masses_by_direction_mₑ": {"along c": 0.21, "along b": 0.25, "along a": 0.27}, "electron_density_of_states_mass_mₑ": 0.23, "effective_density_of_conduction_states_at_300_K_per_cm3": 2.8e+18, "conduction_bottom_at": "Γ", "distance_to_the_next_conduction_band_eV": 0.23, "hole_mass_mₑ": 1.4, "hole_masses_by_direction_mₑ": {"along a": 0.68, "along c": 2.0, "along b": 8.2}, "hole_density_of_states_mass_mₑ": 2.7, "effective_density_of_valence_states_at_300_K_per_cm3": 1.1e+20, "valence_top_at": "near k = (0.47, 0.02, 0)", "distance_to_the_next_valence_band_eV": 0.18}, "ground_state": {"method": "r²SCAN+rVV10", "program": "dft", "energy_above_hull_meV_per_atom": 0, "magnetic_order": "none"}, "run_times": {"this_property": ["r²SCAN+rVV10 single point with band energies, 6 runs (12 atoms, 32 k-points): from 5 s (bands at 32 k-points) to 17 s (bands at 320 k-points) on 16 vCPUs (AMD EPYC), summing to 75 s.", "r²SCAN+rVV10 single point with band energies (12 atoms, 32 k-points, bands at 1 k-point): 8 s on 4 vCPUs (Intel Xeon).", "BoltzTraP2, band interpolation and Boltzmann transport (12 atoms, 5 bands, 533 irreducible k-points): 8 s on 4 vCPUs (Intel Xeon).", "Together these used 21 vCPU-minutes."]}}